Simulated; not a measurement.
{"formula": "YPt2B", "space_group": "P6_222", "property": "vacancy", "of": {"defect": "Y vacancy", "charge": 0}, "method": {"name": "r²SCAN supercell, relaxed in a fixed cell", "program": "dft", "known_error": "In 25 pure metals the vacancy's energy was 0.3 eV from the measured one on average and up to 1.1 eV off; no alloy or metallic compound was checked, and of magnetic compounds only two oxides, whose O vacancies were 0.3 and 0.9 eV too high."}, "notes": ["It is in a supercell of 48 atoms that repeats every 9.6 Å.", "In the compound the chemical potential of Y is at most its element's, and wherever it is lower, the vacancy costs less by as much.", "The values leave out spin–orbit coupling."], "structure": {"cell": {"a": 5.322, "c": 7.963}, "sites": [["Y", "3c", 0.5, 0, 0], ["Pt", "6i", 0.1525, 0.305, 0], ["B", "3d", 0.5, 0, 0.5]], "relaxed_in": "r²SCAN", "starting_structure": "a calculated one from the Materials Project"}, "values": {"formation_energy_with_its_atom_put_in_its_element_eV": 4.59, "the_same_with_no_atom_moved_eV": 4.89, "element_as": "hcp Y (space group P6_3/mmc, ferromagnetic in r²SCAN, unlike the real metal; the moments lower that metal by about 40 meV per Y atom)", "change_of_net_moment_muB": 0.0}, "ground_state": {"method": "r²SCAN", "program": "dft", "energy_above_hull_meV_per_atom": 0, "magnetic_order": "none"}, "notes_on_the_results": {"notes": ["Relaxing moves the nearest atoms: 4 B by 0.02 Å inwards; 10 Pt by between 0.10 Å inwards and 0.06 Å outwards.", "A learned potential (PET-OMat) gave DFT its first guess, and found no other low minimum by pushing the atoms around this vacancy."]}, "run_times": {"this_property": ["The learned potential PET-OMat, relaxations of a supercell with a vacancy (47 atoms, 1 defect position): 25 s on 16 vCPUs (AMD EPYC).", "r²SCAN relaxation in a fixed cell, 2 runs (3×3×3 k-mesh, 4 steps): 34 s (47 atoms) and 37 s (48 atoms) on 16 vCPUs (AMD EPYC).", "r²SCAN single point, 4 runs (47 atoms): from 20 s (3×3×3 k-mesh) to 53 s (192 k-points) on 16 vCPUs (AMD EPYC), summing to 2.7 min.", "r²SCAN single point, 2 runs (12 atoms): 15 s (108 k-points) and 58 s (768 k-points) on 4 vCPUs (AMD EPYC).", "Together these used 74 vCPU-minutes.", "Its runs, timed or not, include those on the perfect crystal, but not any shared ones behind its element's energy."]}}